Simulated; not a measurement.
{"formula": "Al17O21N3", "space_group": "P1", "property": "point defect", "of": {"defect": "N vacancy", "site": ["N", "1a", 0.8615, 0.0944, 0.8359]}, "method": {"name": "HSE06 supercell at one k-point, with the atoms held where r²SCAN left them after a search in PBEsol, and corrected for its size", "program": "VASP 6.6.1, with our DFT code for the band gap and the permittivities, and pydefect 0.10.1 for the correction", "known_error": "Seven anion vacancies' levels were 0.5 eV from measured ones on average."}, "notes": ["The remaining notes are on the crystal's structure and ground state.", "The gap in r²SCAN is typically 20 to 30% too narrow, by our tests."], "caution": "Some of these results are doubtful; see the notes after them.", "values": {"host_band_gap_eV": 5.87, "stable_charges": [3, 2, 1, 0, -1], "further_charges_may_be_stable": true, "transition_levels": [{"charges": "+3/+2", "above_valence_band_eV": 1.37, "below_conduction_band_eV": 4.5}, {"charges": "+2/+1", "above_valence_band_eV": 1.68, "below_conduction_band_eV": 4.19}, {"charges": "+1/0", "above_valence_band_eV": 5.41, "below_conduction_band_eV": 0.46}, {"charges": "0/-1", "above_valence_band_eV": 5.57, "below_conduction_band_eV": 0.29}]}, "structure": {"cell": {"a": 5.656, "b": 7.923, "c": 9.643, "alpha": 66.24, "beta": 73, "gamma": 89.6}, "sites": [["Al", "1a", 0, 0, 0], ["Al", "1a", 0.0035, 0.9971, 0.5058], ["Al", "1a", 0.0824, 0.7012, 0.8335], ["Al", "1a", 0.1705, 0.1707, 0.6706], ["Al", "1a", 0.1809, 0.6571, 0.1637], ["Al", "1a", 0.2632, 0.6252, 0.5082], ["Al", "1a", 0.3358, 0.3366, 0.8489], ["Al", "1a", 0.3517, 0.3309, 0.3306], ["Al", "1a", 0.419, 0.0327, 0.1677], ["Al", "1a", 0.5026, 0.9963, 0.5072], ["Al", "1a", 0.5951, 0.9652, 0.8413], ["Al", "1a", 0.6521, 0.6619, 0.6833], ["Al", "1a", 0.6692, 0.6589, 0.1627], ["Al", "1a", 0.744, 0.3687, 0.505], ["Al", "1a", 0.8243, 0.3295, 0.8465], ["Al", "1a", 0.8287, 0.8228, 0.3447], ["Al", "1a", 0.9233, 0.294, 0.1779], ["O", "1a", 0.0096, 0.2475, 0.0021], ["O", "1a", 0.0145, 0.2391, 0.5029], ["O", "1a", 0.1456, 0.904, 0.1723], ["O", "1a", 0.1682, 0.4164, 0.1891], ["O", "1a", 0.1678, 0.4046, 0.6833], ["O", "1a", 0.1694, 0.9242, 0.6612], ["O", "1a", 0.3206, 0.089, 0.843], ["O", "1a", 0.3272, 0.0814, 0.3427], ["O", "1a", 0.338, 0.5754, 0.8327], ["O", "1a", 0.3429, 0.5828, 0.3256], ["O", "1a", 0.4944, 0.7577, 0.0202], ["O", "1a", 0.504, 0.2407, 0.9958], ["O", "1a", 0.6619, 0.4175, 0.6837], ["O", "1a", 0.6679, 0.4205, 0.1813], ["O", "1a", 0.6804, 0.9111, 0.6662], ["O", "1a", 0.6897, 0.9046, 0.1726], ["O", "1a", 0.8415, 0.0676, 0.3468], ["O", "1a", 0.8399, 0.5764, 0.8219], ["O", "1a", 0.8477, 0.5951, 0.326], ["O", "1a", 0.9982, 0.7589, 0.5003], ["O", "1a", 1.0001, 0.7455, 0.0138], ["N", "1a", 0.4823, 0.2355, 0.5063], ["N", "1a", 0.5239, 0.7585, 0.506], ["N", "1a", 0.8615, 0.0944, 0.8359]], "relaxed_in": "r²SCAN", "starting_structure": "a calculated one from the Materials Project"}, "ground_state": {"method": "r²SCAN", "program": "our DFT code", "energy_above_hull_meV_per_atom": 52, "magnetic_order": "none"}, "notes_on_the_results": {"notes": ["Charges from +3 to −1 were calculated, in a supercell of 82 atoms whose images lie 9.6 Å apart. There, at one mean-value k-point, away from Γ, VASP relaxed 13 defect structures with PBEsol, and then, with r²SCAN, the best at each charge that the defect held. A relaxation stops, often at its first step in the second functional, once it is predicted to gain under 4 meV more in the first or 8 meV in the second, and that gain is counted. One that runs out of steps may have up to 50 meV left. The size correction (after Kumagai and Oba) uses a static permittivity of 8.9 to 9.5 by axis. Of three sites it is on the one that is lowest at a charge of +3, by 0.21 and 0.27 eV in PBEsol. Its other charges were started only there, and on another site its levels may differ.", "VASP then ran HSE06 on five of the defect's structures and on the perfect cell, with the atoms held. Those are the states that were stable in r²SCAN or might become so, and the hybrid hasn't tested any other charge. The valence-band top is the perfect cell's highest level, moved by r²SCAN's step from its k-point to the true top, and the gap of 5.9 eV is HSE06's by our DFT code.", "As the Fermi level rises through the gap, the defect's charge goes from +3 to +2, then +1, then 0, then −1. (+3/+2) lies 1.37 eV above the valence-band top and 4.50 eV below the conduction-band bottom. (+2/+1) lies 1.68 eV above the valence-band top and 4.19 eV below the conduction-band bottom. (+1/0) lies 5.41 eV above the valence-band top and 0.46 eV below the conduction-band bottom. (0/−1) lies 5.57 eV above the valence-band top and 0.29 eV below the conduction-band bottom.", "Counting from the valence-band top, the study from r²SCAN's energies, in the same gap, has (+3/+2) at 1.36 eV; (+2/+1) at 1.82 eV; (+1/0) at 5.45 eV; (0/−1) at 5.79 eV.", "At a charge of +3, its 4 nearest Al (at first 1.80 to 1.91 Å away) move by 0.2 to 0.6 Å outwards. At a charge of +2, with one unpaired electron and 32% of the atoms' spin on one Al and one O, its 4 nearest Al (at first 1.80 to 1.91 Å away) move about 0.15 Å outwards. At a charge of +1, its 4 nearest Al (at first 1.80 to 1.91 Å away) move by up to 0.1 Å outwards and 0.1 Å inwards. At a charge of 0, with one unpaired electron and 46% of the atoms' spin on two Al, its 4 nearest Al (at first 1.80 to 1.91 Å away) move by under 0.05 Å on average. At a charge of −1, its 4 nearest Al (at first 1.80 to 1.91 Å away) move about 0.05 Å inwards.", "The study in r²SCAN has these doubts, which the hybrid hasn't tested. With the Fermi level at the valence-band top, O on N's site and a distant vacancy of O together cost 2.1 eV less, so there this vacancy may turn into such a pair.", "The charge 0 is stable by only 0.08 eV, which is within this method's error, so it may not be stable at all. HSE06 often makes so wide a gap too narrow, by a few tenths of an eV or, in the widest, by over 2 eV, so levels may lie further from one edge or both than is given, and one just inside the true gap may be missed."]}, "run_times": {"this_property": ["Our DFT code, r²SCAN single point (41 atoms, 36 k-points): 31 s on 4 vCPUs (Intel Xeon 6975P-C).", "Our DFT code, HSE06 single point with band energies (41 atoms, 16 k-points, bands at 2 k-points): 3.2 min on 16 vCPUs (AMD EPYC).", "Our DFT code, r²SCAN single point with band energies (41 atoms, 54 k-points, bands at 4 k-points): 38 s on 4 vCPUs (AMD EPYC 9R45).", "Our DFT code, r²SCAN DFPT Γ-point phonons, permittivity and Born charges with their ground state (41 atoms, 36 k-points, further k-points of its own for the field's response): 2.4 min on 16 vCPUs (AMD EPYC).", "pydefect, finite-size charge corrections, 18 runs: 2 to 3 s each on 4 vCPUs, summing to 44 s.", "Its runs, timed or not, include those on the perfect crystal, and the semilocal search for the defect's structures."]}}